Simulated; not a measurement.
{"material": "amorphous B₁O₁.₂₉N₀.₁₄ on 4H-SiC", "family": "amorphous insulators on GaN and silicon carbide", "design": {"channel": "4H-SiC", "host": "B", "guest": null, "share": 0.3, "nitrogen": 0.1}, "what": "band alignment of amorphous B₁O₁.₂₉N₀.₁₄ on 4H-SiC(0001)", "method": "The line-up is the mean of 10 stacks in r²SCAN, and the insulator's edges are the median of 6 vibrating cells in dielectric-dependent PBE0. All were quenched with the learned potential PET-MAD. The channel's edges are HSE06's, with spin–orbit coupling. The code is our DFT code, but for the channel's lattice and spin–orbit shift and the permittivity, which are VASP's. The interfaces are abrupt, with no interlayer. A stack has a gap if r²SCAN gives it over 0.3 eV at its one k-point. The others are averaged in, and the barriers are unsound if they are the majority. The optical permittivity is from r²SCAN in VASP.", "check_against_measurements": {"summary": "Barriers for holes were compared with 18 photoemission values from three groups, mostly of simple oxides on GaN. A change of insulator within one group's values was 0.63 eV off, against 1.03 eV for predicting no change, but among the metal oxides alone it was hardly better than predicting no change. Barriers for electrons failed the same check (1.6 eV off, no better than no change), and oxynitrides, the interface's own dipole and the other properties are unchecked.", "properties": {"barrier for holes": {"bar": "missed, with an error in a change of 0.63 eV, where 0.5 was allowed and predicting no change gives 1.03", "least_change_taken_as_resolved": "0.65 eV"}}, "failed": {"barrier for electrons": "an error in a change of 1.63 eV, against a bar of 0.50 and 1.60 for predicting no change"}}, "known_limit": "Against 12 measured cases on GaN and SiC, ten of this method's conduction edges were within about 0.8 eV, as often high as low. MgO's was about 3 eV too low, and that of an oxide of Al and Ti 1.5 eV too high. So a change in the barrier for electrons between insulators was no better than predicting none.", "caveats": ["By our own rule, a cell is partly crystallised if its cations' strongest Bragg peak is over half a perfect crystal's. Glassy ones have 0.15 to 0.4 of it, and some lie between.", "The hybrid's gaps of these glasses can miss those of real films by about 2 eV either way. Silica's is 9.9 eV against a measured 8.9 (Afanas'ev and Stesmans, 2000), and MgO's barriers on GaN are 2.3 eV for holes and 0.1 for electrons, against a measured 1.2 and 2.8 (Supardan and colleagues, 2019)."], "percent_of_stacks_with_a_gap": 100.0, "channel_gap_ev": 3.137, "values": {"electron_barrier_ev": 3.35, "hole_barrier_ev": 2.835, "insulator_gap_ev": 9.323, "density_g_cm3": 1.561, "optical_permittivity": 2.032}, "standard_errors_of_sampling": {"electron_barrier_ev": 0.137, "hole_barrier_ev": 0.285, "insulator_gap_ev": 0.339, "density_g_cm3": 0.043, "optical_permittivity": 0.027}, "partly_crystallised_but_counted_with_the_rest": {"stacks": "0 of 10", "cells_of_the_glass": "0 of 6"}, "definitions": "The barrier for holes is the channel's valence edge less the insulator's, and that for electrons is the insulator's conduction edge less the channel's. By our own rule, the glass's valence edge passes over one filled level for every 20 anions, which in oxides usually puts it 0.2 to 0.7 eV under the highest, and with nitrogen can put it further. Its conduction edge passes over up to as many empty levels that are spread over fewer than ten atoms.", "run_times": ["r²SCAN and HSE06 on the channel's crystal in our DFT code (8 atoms): 8 s on 16 vCPUs (Intel Xeon).", "melt, quench and vibrations of the glass with PET-MAD, 6 runs (136 atoms): 3,116 to 3,662 s each on 4 vCPUs (AMD EPYC).", "r²SCAN relaxation of the glass in our DFT code, 6 runs (136 atoms): 267 to 614 s each on 16 vCPUs (AMD EPYC).", "levels of the glass in our DFT code, once with HSE06 and twice with dielectric-dependent PBE0, 6 runs (136 atoms): 263 to 459 s each on 16 vCPUs (AMD EPYC, Intel Xeon).", "melt and quench of the insulator on the channel with PET-MAD, 10 runs (306 atoms): 1,267 to 2,378 s each on 16 vCPUs (AMD EPYC).", "r²SCAN relaxation of the stack in our DFT code, 10 runs (402 atoms): 190 to 589 s each on 16 vCPUs (AMD EPYC, Intel Xeon)."]}